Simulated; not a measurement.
{"formula": "CoMnN2", "space_group": "I-42d", "property": "magnetic moments under pressure", "method": {"name": "r²SCAN, from cells of slightly less and more volume with the shape and atoms relaxed, at 0 K", "program": "dft", "known_error": "In our tests of r²SCAN on three strongly magnetic metals, the net moment's fall with pressure was within 12% of the measured one in two of them, but three times too small in YFe₂, and in 29 crystals whose d ln m/d ln V was 1 or more, another meta-GGA found no magnetic order in half, and typically differed by a factor of two in the rest."}, "notes": ["The remaining notes are on the crystal's structure and ground state.", "r²SCAN can give a metal moments that are too large, or that the real one lacks, and can choose the wrong order.", "r²SCAN puts the magnetic metals Cr, Fe and Co too low in energy beside many of their compounds, so this crystal's energy above the hull may be too high."], "values": {"log_moment_slope_with_log_volume": 1.76, "hydrostatic_bulk_modulus_GPa": 170}, "structure": {"cell": {"a": 4.33, "c": 8.751}, "sites": [["Co", "4a", 0, 0, 0], ["Mn", "4b", 0, 0, 0.5], ["N", "8d", 0.2638, 0.25, 0.125]], "relaxed_in": "r²SCAN", "starting_structure": "a calculated one from the Alexandria database"}, "ground_state": {"method": "r²SCAN", "program": "dft", "energy_above_hull_meV_per_atom": 52, "magnetic_order": "ferrimagnetic"}, "notes_on_the_results": {"notes": ["With 2% less and more volume (steps of 0.02 in ln V), and the shape and atoms relaxed, in the same magnetic order, the pressure changes by +3.51 and −3.29 GPa, which is a bulk modulus of 170 GPa. Each 1% of volume changes a by 0.31% and c by 0.38%.", "The integral of the spin density's size, which is 1.33 μB per atom, changes by −3.62% when squeezed and by +3.41% when stretched, so d ln m/d ln V is 1.76."]}, "run_times": {"this_property": ["r²SCAN relaxation in a fixed cell, 5 runs (8 atoms, 1,024 k-points, spin-polarised): from 22 s (1 step) to 25 s (3 steps) on 16 vCPUs (Intel Xeon), summing to 1.9 min."]}}